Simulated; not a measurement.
{"formula": "ScMgAg", "space_group": "P-62m", "property": "Bader charges", "method": {"name": "r²SCAN, with Bader's analysis of the density", "program": "our DFT code", "known_error": "In our tests on over 100 crystals, our DFT code's and VASP's mean charges of an element differed by 0.01 e in the median, and by about 0.3 e at most, in perchlorates, where our DFT code's match a calculation with all the electrons."}, "notes": ["Sites are numbered by element in the order of the structure's list, and are given only where an element's atoms differ by 0.05 e or more.", "A Bader charge is not an oxidation state: in a salt it's usually smaller, and in an alloy it also counts how the atoms share the space.", "Our own script averages the atoms' charges, and gives any maximum of the density on a bond between two like atoms of a non-metal or metalloid to those atoms.", "Electrons between the atoms, as in an electride, count as an atom's unless the density has a maximum there."], "structure": {"cell": {"a": 7.571, "c": 3.76}, "sites": [["Sc", "3f", 0.4086, 0, 0], ["Mg", "3g", 0.7421, 0, 0.5], ["Ag", "1a", 0, 0, 0], ["Ag", "2d", "1/3", "2/3", 0.5]], "relaxed_in": "r²SCAN", "starting_structure": "a calculated one from the Alexandria database"}, "values": {"mean_charges_e": {"Sc": 1.46, "Mg": 1.35, "Ag": -2.81}, "charges_of_unlike_sites_e": {"Ag1": -2.96, "Ag2": -2.73}, "mean_basin_volumes_Å3": {"Sc": 13.9, "Mg": 8.0, "Ag": 40.3}}, "ground_state": {"method": "r²SCAN", "program": "our DFT code", "energy_above_hull_meV_per_atom": 6, "magnetic_order": "none"}, "run_times": {"this_property": ["Our DFT code, r²SCAN single point with Bader charges (9 atoms, 637 k-points): 27 s on 4 vCPUs (AMD EPYC)."]}}